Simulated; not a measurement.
{"film": "Rh", "face": "Rh(111)", "precursor": "Rh(C2H4)2(acac)", "co_reactants": ["Si2H6"], "abbreviations": {"Hacac": "acetylacetone (enol), C5H8O2", "acac": "acetylacetonate, C5H7O2"}, "about": "A calculated cycle of thermal atomic layer deposition (ALD), in growth on one face of the film itself, so it says nothing of nucleation on another material. Its values are calculated, and use a measurement only where they say so. The precursor and the process may never have been tried, and volatility wasn't calculated. * marks an adsorbed species, (g) a gas and (s) a solid. Formulas show which atoms are joined, and no multiple bonds.", "caveat": "In rev-vdW-DF2's tests of this slab with Cl, CO and an adatom, a finer k-mesh than the energies' moved an energy of adsorption by up to 0.01 eV (0.6%), a wider cell (where the site was the same) by 0.04 eV (2.1%), and more held layers by 0.06 eV (3.0%), where the percentages are of those energies' mean size. The clean slab has no moment in rev-vdW-DF2, but r²SCAN+rVV10 has a magnetic state that is 3 meV an atom lower, which isn't used.", "series": ["Thermal ALD on Rh(111) with Si2H6, in which the metal's precursor changes", "Thermal ALD on Rh(111) from Rh(C2H4)2(acac), in which the co-reactant changes", "Thermal ALD from Rh(C2H4)2(acac) and Si2H6, in which the film or its face changes"], "conditions": "Rh(C2H4)2(acac) at 10 Pa for 2 s, then Si2H6 at 100 Pa for 10 s, each followed by 5 s in vacuum.", "method": {"slab": "The slab was cut from the crystal at rev-vdW-DF2's lattice (a = 3.811 Å), and is 6.6 Å thick, with its lowest 50% of atoms held.", "dft": "Plane-wave PAW DFT in our DFT code. Each adsorbed fragment and each step was calculated alone on a slab about 11 to 14 Å wide. Learned potentials proposed poses and paths, and rev-vdW-DF2 gave the structures and the adsorbates' harmonic vibrations. r²SCAN+rVV10, optB88-vdW and RPBE are single points on those. optB88-vdW is close kin to rev-vdW-DF2, so their agreement shows little. RPBE has no dispersion, and can leave a molecule unbound on those structures, which acts as a false barrier to its landing, so its kinetics means little for bulky precursors.", "network": "The steps were listed by rule: the loss of each ligand, the scissions of small fragments, chosen transfers of H and of ligands, and the ways to volatile products. A step outside that list may be faster. A metal complex or silane that any of our cycles doses is taken only in the pose in which it lands, even where a step makes it on the face. Some have a form that is lower by 0.2 to about 2 eV, so such a step can be far too slow. A larger ligand breaks down only by the one or two routes that a rough search with the learned potential PET-MAD found easiest, and takes H in one order. That choice matters: for one Ru precursor, adding other cycles' carbon fragments cut the growth 7 to 600 times, and the precursor's own deposition thousands of times.", "rates": "Harmonic transition-state theory, on the adsorbates' own modes less a saddle's lowest, with those under 50 cm⁻¹ raised to that, and ideal gases with their full entropy. There's no tunnelling, and equivalent paths count once. Diffusion and a molecule's landing in its adsorbed state are assumed to have no barrier. An atom joins or leaves a solid, with no barrier, as a bare adatom. On a flat face a lone one usually lies well above the solid, so the last ligand may leave more easily at a real step or island. A metal atom can also do so with one of the face's O, as at a kink, and in a further run with one halogen. Either can give etching, which may or may not be real. Where DFT's layers of a compound film's own elements, or of Al or Zn, gather into islands, atoms also pass straight between those and the solids, which can speed etching as well as growth, though a step's values are a lone adatom's. Other atoms first have to leave theirs.", "simulation": "Our own mean-field rate equations, with 15 sites a nm² and nothing fitted to measurements, ran from the clean face for up to 100 cycles. Residues can go on building up for thousands, so even a growth that isn't marked as still changing may later fall, or stop. By-products never return, one with a metal, Si or B but no C or H leaves no faster than its vapour pressure in that functional allows (where it isn't also a reactant, and the calculated solids and 100 Pa of O2 can make it up; RPBE's is often many powers of ten above the others', and can give false etching), and the face keeps its structure. In a cycle, residues stay on top and block the face, and a solid that their chemical potentials favour is only noted. The precursor was also run by itself, on the steps that all its cycles on this face share, and once more with its metal's carbides, nitrides, oxides and phosphides free to grow and one atomic layer of the film within reach. Any carbon of its own can also become graphite, with no barrier, in a third such run, and in no other. In those three its own O, and its N except on a nitride, are crowded as its other fragments are. No other solid has a surface of its own, so the model can miss the growth of an oxide that ends a real window. The cycles ended sooner only where they repeated exactly, or were very slow to integrate. Any others are marked as still changing if their deposit varied by over 5% plus 0.005 atoms a nm² in the last 30, unless they swing. A swing's mean can depend on the time steps. Si or B that nothing takes up stays adsorbed, so its dose limits itself by assumption. Bare foreign adatoms that are under 1e-20 a site name no solid, unless the face also holds islands of them, or bare carbon chains.", "crowding": "A fragment's binding weakens as in DFT's layers of it, or of one with the same two or more atoms other than H, and steeply beyond the densest, which a small cell can make too sharp for a large ligand. Any other, and NH3, is raised by the layer's spreading pressure times its van der Waals footprint, and if it's volatile by at most its binding. Any attraction in DFT's layers is left out, unless single atoms gather into islands. A gas with a calculated vapour pressure counts as volatile above 1e-4 Pa, a sharp switch that can itself start or stop the growth. Only this cycle's own layers lend their curves, so another cycle on this face may crowd the same fragment differently. A molecule that may lie on top of the layer takes almost no room, so one that evaporates slowly can pile up past a layer. A metal complex's saddle is raised as its reactants are, and any other by the mean of its two sides. There are no hydrogen bonds between unlike species, so NH3 and H2O are hindered too much. In 5678 of our rev-vdW-DF2 calculations of a fragment or a saddle in a layer of another, made after this rule was chosen, the mean rise was 0.52 eV, and 0.80 eV by this rule, whose mean error was 0.50 eV (77% of the rises' mean size). 40% of those layers were of O, CO, Cl or F, and 75% on pure metals. A full layer can jam, since a step's products need their whole size in it, which can give a false lack of growth. Growth can be very sensitive to those sizes: making one residue 7% smaller cut one cycle's a hundredfold, and giving fragments that differ only in H their own sizes, in place of one, moved some onsets by over 200 K, in several functionals alike. The model also assumes that H crowds only H, that bare metal atoms crowd only each other, that a co-reactant's own O, N, halogen, Si, B, Al or Zn species crowd only each other (but for O beside a halide or oxide precursor), and that all the rest crowd each other. In DFT's layers those groups do crowd each other. The assumption stands in for a real layer's defects and for reactions on top of it, so the groups' amounts can add up to more than a real face holds. One further run has a single group. Where a layer was calculated in two cells, and its lone fragment binds more strongly in the wider one than in the narrower, that gain is left out, as is any smaller repulsion."}, "checks_against_measurements": ["This model missed our pass mark against published processes (70% of each outcome right, and temperatures within 50 K, better than guessing their median and 75% in order). So did an earlier version, whose cases guided its changes. It ran at its own doses, on flat faces, and is fitted to no case, but wasn't built blind to any. Growth counted, self-limited or not, at any temperature that the paper tried, unless one foreign solid stayed favoured. The figures are rev-vdW-DF2's. Its new cases are too few for a pass. Of 6 processes that grew the metal, it grew it in 3, but all of those are just old cases with one more dose. In 6 that grew an oxide or a nitride, it grew no metal, but nothing else either. For 7 precursors, its temperatures of decomposition were a mean 219 K from the published ones (42% of the absolute temperature; +162 K with its sign), or 120 K (23%; +40 K) if their carbon can become graphite, against 85 K for guessing their median. Many of the published ones are only upper bounds, and one is disputed. On the old cases, which are no test of the changes, it grew the metal in 19 of the 24 that did (RPBE in 4, and rev-vdW-DF2 in 2 if every adsorbate crowds every other), and wrongly in 3 of the 11 that didn't. It was off by 78 K (16%; +58 K) in 18 lowest reported temperatures of growth, against 47 K for guessing, and by 267 K (50%; +255 K) in 8 of decomposition, or 126 K (24%; +37 K) with graphite, against 86 K. Temperatures outside 50 to 650 °C count as those ends, and without graphite 9 of the 15 precursors didn't decompose below 650 °C. Most of the processes that grew the metal burn the ligands of Ru, Rh or Ir, and none confirms the model's growth from a chloride, or of a silicide or an aluminide.", "Against the tabulated enthalpies of 26 whole reactions of 12 precursors (halides, carbonyls and RuO₄), for each molecule of precursor, the mean absolute error was 1.57 eV (47% of the mean size) in rev-vdW-DF2, 1.59 (47%) in r²SCAN+rVV10, 1.94 (57%) in optB88-vdW and 1.76 (52%) in RPBE. Every one was too far uphill in every method, so the methods' spread doesn't show this error. VASP repeated three of them in all but RPBE, and was a further 0.05 to 0.36 eV uphill (2% to 13% of the error). In rev-vdW-DF2, 93 differences between them of over 0.3 eV (5.1 on average) were 15% off, and 95% had the right sign. So rev-vdW-DF2 missed our pass mark (0.5 eV and 15%). For 3 that burn two precursors' ligands, the mean absolute error was 5.53 eV (8.9% of the mean size) in rev-vdW-DF2, 4.46 (7.1%) in r²SCAN+rVV10, 5.67 (9.1%) in optB88-vdW and 4.88 (7.8%) in RPBE. So rev-vdW-DF2 missed our pass mark (the same).", "Against 15 barriers of small molecules on Ru, Rh, Ir and NiAl, derived from measurements (three are those of functionals that match molecular beams, one of them RPBE), the mean absolute error was 0.41 eV (46% of the mean size) in rev-vdW-DF2, 0.50 (55%) in r²SCAN+rVV10, 0.35 (39%) in optB88-vdW and 0.16 (18%) in RPBE. On average rev-vdW-DF2 put the 7 from the gas 0.56 eV (77%) too low, the 5 splittings on the surface 0.29 eV (31%) too low and the 3 recombinations 0.28 eV (22%) too high. In rev-vdW-DF2, 29 differences between them of over 0.2 eV (0.87 on average) were 58% off, and 86% had the right sign. So rev-vdW-DF2 missed our pass mark (0.2 eV and 25%, with differences under 50% off and 85% right in sign). RPBE met it. Trends between faces are barely tested. No measured case had a halogen, a precursor or a large ligand, or was on Mo or a silicide.", "Against 9 binding energies of H, O and small molecules on Ru, Rh and Ir, derived from measurements, the mean absolute error was 0.33 eV (29% of the mean size) in rev-vdW-DF2, 0.49 (43%) in r²SCAN+rVV10, 0.33 (29%) in optB88-vdW and 0.29 (25%) in RPBE. In rev-vdW-DF2, all of them were too strong. RPBE's error is mostly that of NH₃ and two alkanes, which it binds too weakly or not at all. In rev-vdW-DF2, 7 differences between them of over 0.2 eV (0.61 on average) were 25% off, and 100% had the right sign. So rev-vdW-DF2 missed our pass mark (0.2 eV and 25%, with differences under 50% off and 85% right in sign). Trends between faces are barely tested. No measured case had a halogen, a precursor or a large ligand, or was on Mo or a compound."], "this_network": {"fragments": 66, "steps": {"with a saddle": 85, "with no saddle on their lowest proposed path": 3, "with an estimated top": 3, "dropped, since a fragment of theirs falls apart by itself": 4}, "layers": 14}, "how_steps_are_given": "Each functional's list is the reaction energy and the barrier (electronic, in eV), and log10 of the rate constant per second at 200, 300 and 400 °C. All are for the bare face, and count from reactants that lie apart, so crowding changes them. A rate is the constant times each reactant's coverage, and a landing's is for one site at its dose's pressure. The bonds and the prefactor are rev-vdW-DF2's, and the prefactor goes with the electronic barrier at 300 °C. The lists of fastest steps rank only scissions, chosen transfers and desorption, and not additions or most other reverse steps, which may be faster.", "cycle": {"simulation": "rev-vdW-DF2's at 400 °C", "outcome": "no growth of Rh, with solid Si favoured", "route": "A closed route for one unit of film, which doesn't run at any useful rate. It's pieced together from the commonest steps in any of that simulation's cycles, with a preference for taking up a co-reactant and for ordinary by-products. On balance this route takes up no Si2H6.", "net": {"reaction": "Rh(C2H4)2(acac)(g) → Rh(s) + CH2CO(g) + 2 C2H4(g) + C2H2(g) + CO(g) + 3/2 H2(g)", "electronic energy, and free energy at 200, 300 and 400 °C with each gas at 1 bar, in eV": {"rev-vdW-DF2": [5.74, 1.05, 0.22, -0.61], "r²SCAN+rVV10": [6.36, 1.67, 0.84, 0.01], "optB88-vdW": [5.63, 0.95, 0.11, -0.72], "RPBE": [4.78, 0.1, -0.73, -1.56]}, "agreement": "The functionals disagree on the sign at 300 °C, where they differ by up to 1.57 eV, or 331% of its mean size.", "by_other_methods": {"about": "Enthalpy at 298 K, partly from measurement. The gases and the solid's free atoms are in each method, in Gaussians, with rev-vdW-DF2's vibrations. The atoms condense by their elements' measured enthalpies of sublimation (CRC Handbook, 2000), and a compound forms from its elements in rev-vdW-DF2. It has no spin–orbit coupling, whose lowering of a heavy atom would put deposition further downhill. No rate or simulation uses it. Against the tabulated enthalpies of 12 reductions of gaseous halides and oxides by H₂, the mean absolute error was 0.46 eV (20% of the mean size) in ωB97M-V, 0.55 (23%) in ωB97M(2) and 0.35 (15%) in CCSD(T). So ωB97M-V missed our pass mark (0.5 eV and 15%). On the 26 reactions by which the slabs' methods were checked, the mean absolute error was 0.72 eV (21% of the mean size) in ωB97M-V, 0.85 (25%) in ωB97M(2) and 0.32 (9.4%) in CCSD(T). On the 3 that burn ligands, the mean absolute error was 1.68 eV (2.7% of the mean size) in ωB97M-V, 1.68 (2.7%) in ωB97M(2) and 0.32 (2.1%) in CCSD(T) (on the 1 that gave a value). No scored case had Rh or Ir.", "enthalpy_at_25_°C_eV": {"CCSD(T)": 4.43, "ωB97M-V": 4.22, "ωB97M(2)": 4.71}}}, "doses": [{"dose": "Rh(C2H4)2(acac)", "sum": "Rh(C2H4)2(acac)(g) → Rh(s) + CH2CO(g) + 2 C2H4(g) + C2H2(g) + CO(g) + 3/2 H2(g)", "steps": [{"step": "Rh(C2H4)2(acac)(g) → Rh(C2H4)2(acac)*", "rev-vdW-DF2": [-2.46, 0.0, 3.7, 3.7, 3.6], "r²SCAN+rVV10": [-3.12, 0.0, 3.7, 3.7, 3.6], "optB88-vdW": [-2.48, 0.0, 3.7, 3.7, 3.6], "RPBE": [0.47, 0.47, -8.3, -7.4, -6.8]}, {"step": "Rh(C2H4)2(acac)* → Rh(CH3C(O)CHC(CH2)O)(C2H4)2* + H*", "rev-vdW-DF2": [-0.34, 0.45, 9.5, 10.1, 10.5], "r²SCAN+rVV10": [-0.42, 0.39, 10.1, 10.6, 10.9], "optB88-vdW": [-0.22, 0.54, 8.4, 9.2, 9.8], "RPBE": [-0.2, 0.55, 8.3, 9.1, 9.7], "bonds_at_the_saddle": "C–H 1.40 Å", "log10_prefactor": 14.0}, {"step": "Rh(CH3C(O)CHC(CH2)O)(C2H4)2* → Rh(C2H4)2* + CH3C(O)CHC(CH2)O*", "rev-vdW-DF2": [0.05, 0.43, 9.0, 9.8, 10.4], "r²SCAN+rVV10": [0.03, 0.37, 9.6, 10.3, 10.8], "optB88-vdW": [0.04, 0.36, 9.7, 10.4, 10.9], "RPBE": [-0.23, 0.31, 10.2, 10.8, 11.2], "bonds_at_the_saddle": "Rh–O 2.47 Å", "log10_prefactor": 13.6}, {"step": "CH3C(O)CHC(CH2)O* → CH2C(O)CHC(CH2)O* + H*", "rev-vdW-DF2": [-0.4, 0.26, 10.7, 10.9, 11.1], "r²SCAN+rVV10": [-0.52, 0.2, 11.3, 11.4, 11.6], "optB88-vdW": [-0.29, 0.39, 9.3, 9.8, 10.2], "RPBE": [-0.12, 0.52, 7.9, 8.7, 9.2], "bonds_at_the_saddle": "C–H 1.44 Å", "log10_prefactor": 13.2}, {"step": "CH2C(O)CHC(CH2)O* → CH2C(O)CHC(CH)O* + H*", "rev-vdW-DF2": [0.54, 1.13, 3.2, 5.1, 6.4], "r²SCAN+rVV10": [0.63, 1.24, 2.0, 4.1, 5.5], "optB88-vdW": [0.62, 1.2, 2.4, 4.4, 5.8], "RPBE": [0.38, 0.99, 4.7, 6.3, 7.4], "bonds_at_the_saddle": "C–H 1.58 Å", "log10_prefactor": 15.0}, {"step": "CH2C(O)CHC(CH)O* → CH2C(O)CHCO* + CH*", "rev-vdW-DF2": [-0.68, 0.52, 7.8, 8.7, 9.4], "r²SCAN+rVV10": [-0.86, 0.52, 7.8, 8.7, 9.4], "optB88-vdW": [-0.59, 0.6, 7.0, 8.1, 8.8], "RPBE": [-0.45, 0.65, 6.4, 7.6, 8.4], "bonds_at_the_saddle": "C–C 1.82 Å", "log10_prefactor": 13.3}, {"step": "Rh(C2H4)2* → Rh(C2H4)* + C2H4*", "rev-vdW-DF2": [-0.11, 0.09, 11.3, 11.4, 11.5], "r²SCAN+rVV10": [-0.08, 0.11, 11.2, 11.4, 11.5], "optB88-vdW": [-0.11, 0.11, 11.2, 11.3, 11.4], "RPBE": [-0.23, 0.16, 10.7, 10.9, 11.1], "bonds_at_the_saddle": "Rh–C 2.60 Å", "log10_prefactor": 12.3}, {"step": "CH2C(O)CHCO* → CH2C(CH)O* + CO*", "rev-vdW-DF2": [-0.26, 0.82, 5.4, 6.9, 7.9], "r²SCAN+rVV10": [-0.28, 0.91, 4.4, 6.1, 7.3], "optB88-vdW": [-0.23, 0.81, 5.5, 7.0, 8.0], "RPBE": [-0.44, 0.6, 7.7, 8.8, 9.6], "bonds_at_the_saddle": "C–C 1.83 Å", "log10_prefactor": 14.1}, {"step": "CH2C(CH)O* → CH2C(C)O* + H*", "rev-vdW-DF2": [-0.1, 0.45, 10.3, 10.9, 11.4], "r²SCAN+rVV10": [-0.17, 0.56, 9.1, 10.0, 10.6], "optB88-vdW": [-0.02, 0.47, 10.1, 10.8, 11.3], "RPBE": [-0.04, 0.23, 12.6, 12.9, 13.1], "bonds_at_the_saddle": "C–H 1.55 Å", "log10_prefactor": 14.9}, {"step": "CH2C(C)O* → CH2CO* + C*", "rev-vdW-DF2": [-0.29, 0.55, 8.4, 9.3, 10.0], "r²SCAN+rVV10": [-0.39, 0.65, 7.3, 8.5, 9.3], "optB88-vdW": [-0.27, 0.54, 8.5, 9.4, 10.1], "RPBE": [-0.27, 0.39, 10.1, 10.8, 11.2], "bonds_at_the_saddle": "C–C 1.99 Å", "log10_prefactor": 14.2}, {"step": "Rh(C2H4)* → Rh* + C2H4*", "rev-vdW-DF2": [0.35, 0.52, 6.8, 7.7, 8.4], "r²SCAN+rVV10": [0.32, 0.46, 7.4, 8.2, 8.8], "optB88-vdW": [0.35, 0.52, 6.7, 7.7, 8.3], "RPBE": [0.61, 0.83, 3.4, 4.9, 6.0], "bonds_at_the_saddle": "Rh–C 2.78 Å", "log10_prefactor": 12.3}, {"step": "CH2CO* → CH2CO(g)", "rev-vdW-DF2": [1.78, 1.78, -0.5, 2.7, 4.9], "r²SCAN+rVV10": [2.08, 2.08, -3.7, 0.0, 2.6], "optB88-vdW": [1.71, 1.71, 0.2, 3.3, 5.4], "RPBE": [0.81, 0.81, 9.8, 11.2, 12.1], "log10_prefactor": 18.3}, {"step": "C2H4* → C2H4(g)", "times": "2", "rev-vdW-DF2": [1.26, 1.26, 3.3, 5.4, 6.9], "r²SCAN+rVV10": [1.49, 1.49, 0.7, 3.3, 5.1], "optB88-vdW": [1.23, 1.23, 3.6, 5.7, 7.2], "RPBE": [0.51, 0.51, 11.2, 12.0, 12.5], "log10_prefactor": 16.5}, {"step": "CO* → CO(g)", "rev-vdW-DF2": [2.1, 2.1, -5.7, -1.9, 0.7], "r²SCAN+rVV10": [2.3, 2.3, -7.8, -3.7, -0.8], "optB88-vdW": [2.0, 2.0, -4.6, -1.0, 1.5], "RPBE": [1.58, 1.58, -0.2, 2.7, 4.6], "log10_prefactor": 16.6}, {"step": "C* + H* → CH*", "rev-vdW-DF2": [-0.28, 0.74, 5.5, 6.9, 7.8], "r²SCAN+rVV10": [-0.17, 0.82, 4.7, 6.2, 7.3], "optB88-vdW": [-0.35, 0.74, 5.5, 6.9, 7.9], "RPBE": [-0.37, 0.73, 5.6, 7.0, 8.0], "bonds_at_the_saddle": "C–H 1.61 Å", "log10_prefactor": 13.4}, {"step": "2 CH* → C2H2*", "rev-vdW-DF2": [0.46, 1.14, 0.6, 2.8, 4.3], "r²SCAN+rVV10": [0.57, 1.21, -0.1, 2.1, 3.7], "optB88-vdW": [0.4, 1.13, 0.7, 2.9, 4.4], "RPBE": [0.4, 1.13, 0.8, 2.9, 4.4], "bonds_at_the_saddle": "C–C 2.31 Å", "log10_prefactor": 12.8}, {"step": "C2H2* → C2H2(g)", "rev-vdW-DF2": [2.86, 2.86, -13.0, -7.8, -4.2], "r²SCAN+rVV10": [3.15, 3.15, -16.1, -10.4, -6.4], "optB88-vdW": [2.71, 2.71, -11.5, -6.6, -3.1], "RPBE": [2.1, 2.1, -5.0, -1.2, 1.5], "log10_prefactor": 17.3}, {"step": "2 H* → H2*, with no saddle by assumption", "times": "3/2", "note": "Many starts of H2* fell apart as they relaxed on the learned potential PET-MAD, so the simulation lets it split and rejoin with no saddle, beside any path that has one. DFT didn't test that.", "reaction_energy_eV": {"rev-vdW-DF2": 0.57, "r²SCAN+rVV10": 0.62, "optB88-vdW": 0.53, "RPBE": 0.53}}, {"step": "H2* → H2(g)", "times": "3/2", "rev-vdW-DF2": [0.47, 0.47, 9.4, 10.2, 10.7], "r²SCAN+rVV10": [0.65, 0.65, 7.4, 8.6, 9.3], "optB88-vdW": [0.39, 0.39, 10.3, 10.9, 11.3], "RPBE": [0.22, 0.22, 12.0, 12.3, 12.6], "log10_prefactor": 14.3}, {"step": "Rh* → Rh(s)", "reaction_energy_eV": {"rev-vdW-DF2": -1.55, "r²SCAN+rVV10": -1.62, "optB88-vdW": -1.47, "RPBE": -1.36}}]}]}, "competing_reactions": {"fastest_steps_of_each_reactant_and_ligand": {"Rh(C2H4)2(acac)*": [{"step": "Rh(C2H4)2(acac)* → Rh(CH3C(O)CHC(CH2)O)(C2H4)2* + H*", "values": "as above"}, {"step": "Rh(C2H4)2(acac)* → Rh(C2H4)(acac)* + C2H4*", "note": "Its top is the highest of several saddles.", "rev-vdW-DF2": [-0.13, 0.38, 9.3, 10.0, 10.4], "r²SCAN+rVV10": [-0.14, 0.44, 8.7, 9.4, 10.0], "optB88-vdW": [-0.09, 0.43, 8.8, 9.6, 10.1], "RPBE": [-0.2, 0.51, 8.0, 8.9, 9.5], "bonds_at_the_saddle": "Rh–C 2.12 Å", "log10_prefactor": 13.3}, {"step": "Rh(C2H4)2(acac)* → Rh(C2H4)2* + acac*", "rev-vdW-DF2": [0.0, 0.45, 9.1, 9.9, 10.5], "r²SCAN+rVV10": [0.02, 0.56, 7.9, 8.9, 9.7], "optB88-vdW": [0.07, 0.45, 9.0, 9.9, 10.5], "RPBE": [-0.17, 0.38, 9.8, 10.5, 11.0], "bonds_at_the_saddle": "Rh–O 2.90 Å", "log10_prefactor": 13.9}, {"step": "Rh(C2H4)2(acac)* → Rh(C2H4)2(acac)(g)", "rev-vdW-DF2": [2.46, 2.46, -6.2, -1.6, 1.6], "r²SCAN+rVV10": [3.12, 3.12, -13.2, -7.4, -3.3], "optB88-vdW": [2.48, 2.48, -6.4, -1.8, 1.4], "RPBE": [-0.47, 0.0, 13.0, 13.1, 13.1], "log10_prefactor": 20.0}], "C2H4*": [{"step": "C2H4* → CH2CH* + H*", "rev-vdW-DF2": [-0.07, 0.45, 9.0, 9.5, 9.9], "r²SCAN+rVV10": [-0.17, 0.44, 9.0, 9.6, 10.0], "optB88-vdW": [0.08, 0.56, 7.8, 8.6, 9.1], "RPBE": [0.13, 0.62, 7.2, 8.1, 8.7], "bonds_at_the_saddle": "C–H 1.61 Å", "log10_prefactor": 13.5}, {"step": "C2H4* → C2H4(g)", "values": "as above"}, {"step": "C2H4* → 2 CH2*", "rev-vdW-DF2": [0.23, 1.23, 0.4, 2.6, 4.1], "r²SCAN+rVV10": [0.11, 1.25, 0.2, 2.4, 3.9], "optB88-vdW": [0.42, 1.32, -0.6, 1.7, 3.4], "RPBE": [0.47, 1.39, -1.3, 1.1, 2.8], "bonds_at_the_saddle": "C–C 1.97 Å", "log10_prefactor": 13.4}], "acac*": [{"step": "acac* → CH3C(O)CHC(CH2)O* + H*", "rev-vdW-DF2": [-0.29, 0.39, 10.5, 11.1, 11.4], "r²SCAN+rVV10": [-0.41, 0.32, 11.2, 11.6, 11.9], "optB88-vdW": [-0.25, 0.46, 9.8, 10.4, 10.9], "RPBE": [-0.26, 0.43, 10.1, 10.7, 11.2], "bonds_at_the_saddle": "C–H 1.42 Å", "log10_prefactor": 14.5}]}, "the_precursor_alone": {"about": "One dose and purge of the precursor on the clean face at 400 °C, in rev-vdW-DF2's simulation.", "gases_given_off_less_taken_up_per_nm2": {"H2(g)": 11, "CO(g)": 4.7, "C2H4(g)": 3.1, "Rh(C2H4)2(acac)(g)": -2.4, "C2H2(g)": 0.052, "CH2CO(g)": 0.022}, "left_on_each_nm2": {"C2*": 4.1, "C*": 1.8, "CHC*": 0.056}, "one_of_its_routes": "Rh(C2H4)2(acac)(g) → Rh(s) + 2 C2H4(g) + 2 CO(g) + 7/2 H2(g) + 3/2 C2*", "steps": [{"step": "Rh(C2H4)2(acac)(g) → Rh(C2H4)2(acac)*", "values": "as above"}, {"step": "Rh(C2H4)2(acac)* → Rh(C2H4)2* + acac*", "values": "as above"}, {"step": "acac* → CH3C(O)CHC(CH2)O* + H*", "values": "as above"}, {"step": "CH3C(O)CHC(CH2)O* → CH2C(O)CHC(CH2)O* + H*", "values": "as above"}, {"step": "CH2C(O)CHC(CH2)O* → CH2C(O)CHC(CH)O* + H*", "values": "as above"}, {"step": "CH2C(O)CHC(CH)O* → CH2C(O)CHCO* + CH*", "values": "as above"}, {"step": "Rh(C2H4)2* → Rh(C2H4)* + C2H4*", "values": "as above"}, {"step": "CH2C(O)CHCO* → CH2C(CH)O* + CO*", "values": "as above"}, {"step": "CH2C(CH)O* → CH2C(C)O* + H*", "values": "as above"}, {"step": "CH2C(C)O* → CH2CO* + C*", "values": "as above"}, {"step": "Rh(C2H4)* → Rh* + C2H4*", "values": "as above"}, {"step": "CH2CO* → CHCO* + H*", "rev-vdW-DF2": [-0.17, 0.5, 9.6, 10.3, 10.8], "r²SCAN+rVV10": [-0.14, 0.56, 8.9, 9.7, 10.3], "optB88-vdW": [-0.12, 0.55, 9.0, 9.8, 10.4], "RPBE": [-0.26, 0.4, 10.6, 11.2, 11.6], "bonds_at_the_saddle": "C–H 1.54 Å", "log10_prefactor": 14.7}, {"step": "CHCO* → CO* + CH*", "rev-vdW-DF2": [-1.19, 0.24, 11.0, 11.4, 11.7], "r²SCAN+rVV10": [-1.33, 0.2, 11.4, 11.8, 12.0], "optB88-vdW": [-1.13, 0.32, 10.1, 10.7, 11.0], "RPBE": [-1.11, 0.31, 10.2, 10.8, 11.1], "bonds_at_the_saddle": "C–C 1.59 Å", "log10_prefactor": 13.5}, {"step": "C2H4* → C2H4(g)", "times": "2", "values": "as above"}, {"step": "CO* → CO(g)", "times": "2", "values": "as above"}, {"step": "CH* → C* + H*", "times": "1/2", "rev-vdW-DF2": [0.28, 1.03, 3.5, 5.2, 6.4], "r²SCAN+rVV10": [0.17, 0.98, 3.9, 5.6, 6.8], "optB88-vdW": [0.35, 1.09, 2.8, 4.6, 5.9], "RPBE": [0.37, 1.1, 2.7, 4.5, 5.9], "bonds_at_the_saddle": "C–H 1.61 Å", "log10_prefactor": 14.2}, {"step": "CH* + C* → CHC*", "times": "3/2", "rev-vdW-DF2": [0.45, 1.33, -1.1, 1.3, 3.1], "r²SCAN+rVV10": [0.57, 1.42, -2.1, 0.5, 2.4], "optB88-vdW": [0.45, 1.31, -1.0, 1.5, 3.2], "RPBE": [0.42, 1.3, -0.8, 1.6, 3.3], "bonds_at_the_saddle": "C–C 2.29 Å", "log10_prefactor": 13.0}, {"step": "CHC* → C2* + H*", "times": "3/2", "rev-vdW-DF2": [0.56, 1.32, 0.6, 2.9, 4.5], "r²SCAN+rVV10": [0.49, 1.31, 0.7, 2.9, 4.5], "optB88-vdW": [0.6, 1.36, 0.2, 2.6, 4.2], "RPBE": [0.59, 1.35, 0.3, 2.6, 4.2], "bonds_at_the_saddle": "C–H 1.63 Å", "log10_prefactor": 14.5}, {"step": "2 H* → H2*, with no saddle by assumption", "times": "7/2", "values": "as above"}, {"step": "H2* → H2(g)", "times": "7/2", "values": "as above"}, {"step": "Rh* → Rh(s)", "values": "as above"}]}, "by_thermodynamics": {"about": "Each reactant's most favourable overall reaction by itself or with the film, whatever its rate, among the calculated solids and this network's gases, by rev-vdW-DF2's free energy at 300 °C.", "Rh(C2H4)2(acac)": {"reaction": "Rh(C2H4)2(acac)(g) → Rh(s) + 17/4 C(s) + CO2(g) + 15/4 CH4(g)", "electronic energy, and free energy at 200, 300 and 400 °C with each gas at 1 bar, in eV": {"rev-vdW-DF2": [-3.92, -6.36, -6.82, -7.26], "r²SCAN+rVV10": [-3.89, -6.33, -6.79, -7.23], "optB88-vdW": [-3.87, -6.32, -6.78, -7.22], "RPBE": [-3.81, -6.25, -6.71, -7.15]}, "agreement": "The functionals agree on the sign at 300 °C, where they differ by up to 0.11 eV, or 2% of its mean size."}, "Si2H6": {"reaction": "4 Rh(s) + Si2H6(g) → 2 Rh2Si(s) + 3 H2(g)", "electronic energy, and free energy at 200, 300 and 400 °C with each gas at 1 bar, in eV": {"rev-vdW-DF2": [-4.72, -5.75, -5.93, -6.13], "r²SCAN+rVV10": [-5.0, -6.02, -6.21, -6.4], "optB88-vdW": [-4.33, -5.35, -5.54, -5.74], "RPBE": [-4.35, -5.38, -5.56, -5.76]}, "agreement": "The functionals agree on the sign at 300 °C, where they differ by up to 0.67 eV, or 12% of its mean size."}}, "decomposition_in_the_gas": {"method": "Single points in Gaussian bases in our DFT code, on PBE0-D3(BJ) structures, for the single steps that a search with the learned potential OrbMol-v2 found likeliest. Saddles have transition-state theory's rates, and bonds that break without one a ceiling, from rejoining at every collision. The rates are for 10 Pa of the vapour in 100 Pa of N2, and are forward ones alone, so less is lost where the products rejoin. Surfaces, chains and routes of several steps aren't counted, and can be far faster. Against 5 measured rates of silanes' and aluminium alkyls' eliminations at high pressure, the rates were off by a mean factor of 18.1 in ωB97M-V, 19.8 in PBE0-D3(BJ) and 86.0 in r²SCAN-D4. As free-energy barriers, in ωB97M-V, 8 differences between them of over 0.2 eV (0.68 on average) were 29% off, and 100% had the right sign. So ωB97M-V missed our pass mark (tenfold, with differences under 50% off and 85% right in sign). No transition metal's rate was checked, nor the slowing at low pressure. These rates aren't in the simulation.", "Rh(C2H4)2(acac)": {"fastest_at_400_°C": "Rh(C2H4)2(acac) → Rh(C2H4)(acac) + C2H4", "log10 of a ceiling on the calculated channels' forward rate per second at 200, 300 and 400 °C": {"ωB97M-V": [1.4, 4.4, 6.1], "PBE0-D3(BJ)": [0.0, 3.3, 5.5], "r²SCAN-D4": [-1.6, 2.0, 4.5], "ωB97M(2)": [-1.4, 2.2, 4.6], "CCSD(T)": [-1.0, 2.5, 4.9]}}, "Si2H6": {"fastest_at_400_°C": "Si2H6 → SiH4 + SiH2", "doubts": ["Some of these results are doubtful; see the notes after them."], "log10 of the calculated channels' forward rate per second at 200, 300 and 400 °C": {"ωB97M-V": [-7.6, -3.8, -1.2], "PBE0-D3(BJ)": [-9.8, -5.4, -2.5], "r²SCAN-D4": [-9.9, -5.5, -2.6], "ωB97M(2)": [-8.0, -4.1, -1.5], "CCSD(T)": [-8.0, -4.1, -1.5]}, "notes_on_the_results": {"doubts": ["This molecule is one of the check's. At 327 °C and high pressure, ωB97M-V's rate for single molecules is 25 times too fast."]}}}}, "simulated_growth": {"about": "Simulated every 25 °C. Growth is the metal's atoms a nm² in the last cycle, and counts from 0.15. It's unlimited, as in chemical vapour deposition, if it's over 30 or if a dose of the precursor by itself still deposits over a quarter as much after 200 to 1,900 s of it, on the shared steps, which lack any traps or routes that this cycle's add. That deposit may then still be changing, by tenfold or more. What one reactant deposits otherwise is named at about that share, and etching is a net loss of the metal. Such rates assume an endless supply of gas. Self-limited growth needn't be saturated, since the cycle may clear the residues that stop a reactant by itself. A window is where growth is self-limited, the metal's share of the deposit is within 9 at.% of the film's, the precursor doesn't go on depositing with its residues, and no foreign solid is named. One is named only if it's favoured at the end of every dose (in unlimited growth, of the precursor's), among the elements and the incomplete set of compounds, nearly all binary, that were calculated. The face also has to hold over one atom a nm² of each of its foreign elements, even if only in whole ligands, so a solid may be favoured within a window too. Of several, the one that gains most for each of its atoms is named, though another may be more stable. All four functionals put every checked deposition from a halide, a carbonyl or RuO4 too far uphill, by about half of its enthalpy's mean size, so a lack of growth, or etching, may be false even where they agree.", "doubt": "The precursor's carbon has no sink in the model's main runs, so any that stays shuts the face, and limits the growth by assumption. A lack of deposition by the precursor alone, or a window's upper end, is therefore no sign that it's stable. In the other limit, if its carbon can also become graphite with no barrier, which may be too easy, the precursor alone first goes on depositing at 150 °C in rev-vdW-DF2. Only bare C atoms and chains become graphite, so any other fragments can jam the face, and delay that by over 100 K. Near or below the simulated amounts of CHC*, DFT's layers rebuild the face or react, so their saturation is unsure, and a real face may go on reacting.", "rev-vdW-DF2": {"outcomes": {"50 °C": "no growth of Rh, with solid SiC favoured", "75 to 125 °C": "no growth of Rh, with solid Rh3Si4 favoured", "150 to 225 °C": "no growth of Rh, with solid SiC favoured", "250 to 650 °C": "no growth of Rh, with solid Si favoured"}, "°C": [100, 150, 200, 250, 300, 350, 400], "Rh in a cycle": [0, 0, 0, 0, 0, 0, 0], "Rh from the precursor alone, with no sink for its carbon": [0, 0, 0, 0, 0, 0, 0], "Rh from the precursor alone, if its residues can form solids, and its carbon graphite, with no barrier": [0.028, 0.38, 3.2, 44, 410, 2700, 13000], "C left in broken ligands by its first dose": [14, 13, 10, 9.7, 10, 10, 10], "at_400_°C_where_the_cycles_give_no_growth": {"left_on_each_nm2": {"Si*": 16, "C2*": 5.4, "C*": 0.65}, "most_limiting_step": "Rh(C2H4)2(acac)* → Rh(CH3C(O)CHC(CH2)O)(C2H4)2* + H*, in the dose and purge of Rh(C2H4)2(acac). Its barrier on the bare face is 0.45 eV. Made ten times faster both ways, it raises the growth a few cycles later from 0.004 to 0.033, the most of 16 tried that pile up no residue. Over the last 20 of 200 more cycles the mean growth is 0.031 with that haste, and 0.0033 without."}}, "r²SCAN+rVV10": {"outcomes": {"50 °C": "no growth of Rh, with solid Rh3Si4 favoured", "75 to 650 °C": "no growth of Rh, with solid Si favoured"}, "°C": [100, 150, 200, 250, 300, 350, 400], "Rh in a cycle": [0, 0, 0, 0, 0, 0, 0.005], "Rh from the precursor alone, with no sink for its carbon": [0, 0, 0, 0, 0, 0.0064, 0.0066], "Rh from the precursor alone, if its residues can form solids, and its carbon graphite, with no barrier": [0.016, 0.027, 1.5, 25, 250, 1800, 8900], "C left in broken ligands by its first dose": [16, 15, 12, 12, 11, 11, 12], "at_400_°C_where_the_cycles_give_no_growth": {"left_on_each_nm2": {"Si*": 16, "C2*": 5.9, "C*": 0.52}, "most_limiting_step": "C2H2* → C2H2(g), in the dose and purge of Si2H6. Its barrier on the bare face is 3.15 eV. Made ten times faster both ways, it raises the growth a few cycles later from 0.005 to 0.05, the most of 16 tried that pile up no residue. Over the last 20 of 200 more cycles the mean growth is 0.45 with that haste, and 0.0042 without."}}, "optB88-vdW": {"outcomes": {"50 °C": "no growth of Rh, with solid SiC favoured", "75 to 100 °C": "no growth of Rh, with solid Si favoured", "125 to 325 °C": "no growth of Rh, with solid SiC favoured", "350 to 650 °C": "no growth of Rh, with solid Si favoured"}, "°C": [100, 150, 200, 250, 300, 350, 400], "Rh in a cycle": [0.0057, 0, 0, 0.0058, 0.0079, 0.011, 0.016], "Rh from the precursor alone, with no sink for its carbon": [0, 0, 0, 0.0062, 0.011, 0.013, 0.017], "Rh from the precursor alone, if its residues can form solids, and its carbon graphite, with no barrier": [0.0087, 0.78, 13, 170, 1400, 8500, 39000], "C left in broken ligands by its first dose": [15, 13, 12, 11, 11, 11, 11], "at_400_°C_where_the_cycles_give_no_growth": {"left_on_each_nm2": {"Si*": 16, "C2*": 5.3, "C*": 0.75}, "most_limiting_step": "C2H2* → C2H2(g), in the dose and purge of Rh(C2H4)2(acac). Its barrier on the bare face is 2.71 eV. Made ten times faster both ways, it raises the growth a few cycles later from 0.016 to 2.9, the most of 18 tried that pile up no residue. Over the last 20 of 200 more cycles the mean growth is 2.9 with that haste, and 0.016 without."}}, "RPBE": {"outcomes": {"50 to 650 °C": "no growth of Rh, with solid RhSi favoured"}, "°C": [100, 150, 200, 250, 300, 350, 400], "Rh in a cycle": [0, 0, 0, 0, 0, 0, 0], "Rh from the precursor alone, with no sink for its carbon": [0, 0, 0, 0, 0, 0, 0], "Rh from the precursor alone, if its residues can form solids, and its carbon graphite, with no barrier": [0, 0, 0, 0, 0, 0, 0], "C left in broken ligands by its first dose": [0, 0, 0, 0, 0, 0, 0], "at_400_°C_where_the_cycles_give_no_growth": {"left_on_each_nm2": {"Si*": 16}, "most_limiting_step": "Rh(C2H4)2(acac)* → Rh(C2H4)2* + acac*, in the dose and purge of Rh(C2H4)2(acac). Its barrier on the bare face is 0.38 eV. Made ten times faster both ways, it raises the growth a few cycles later from 4.2e-08 to 3.6e-07, the most of 19 tried that pile up no residue. Over the last 20 of 200 more cycles the mean growth is 3.6e-07 with that haste, and 4.2e-08 without."}}, "rev-vdW-DF2, if every adsorbate crowds every other": {"50 to 125 °C": "no growth of Rh, with solid RhSi favoured", "150 to 175 °C": "no growth of Rh, with solid C favoured", "200 to 650 °C": "no growth of Rh, with solid RhSi favoured"}}, "one_simulated_cycle": {"about": "Cycle 100 of rev-vdW-DF2's simulation at 400 °C, on each nm². Only the largest amounts are given.", "doses": [{"dose": "Rh(C2H4)2(acac)", "gases_given_off_less_taken_up": {"C2H4(g)": 0.008, "CO(g)": 0.0065}, "left_after_its_purge": {"Si*": 16, "C2*": 5.4, "C*": 0.65}}, {"dose": "Si2H6", "gases_given_off_less_taken_up": {}, "left_after_its_purge": {"Si*": 16, "C2*": 5.4, "C*": 0.65}}]}, "simulated_window_up_to_400_°C": {"rev-vdW-DF2": "none", "r²SCAN+rVV10": "none", "optB88-vdW": "none", "RPBE": "none", "agreement": "No functional has one.", "rev-vdW-DF2, if every adsorbate crowds every other": "none"}}